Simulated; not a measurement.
{"formula": "La2Ni4AlSi", "space_group": "P-3m1", "property": "relaxed structure and formation energy", "method": {"name": "r²SCAN", "program": "dft", "known_error": "On alloys and other crystals with few anions or none in our tests, it missed measured formation enthalpies by 0.05 eV per atom and volumes by 1.5% on average. Its competing phases and elements may have used any of our builds. Put on one zero, their energies agreed within 0.13 meV per atom in nine of ten, but about one magnetic run in fifty ended in another state."}, "notes": ["A learned potential took the relaxation's first steps, and DFT finished it. No distortion of lower symmetry was looked for, except any that an order of spins or orbitals brings, so the crystal may be unstable against one.", "The hull is built from a list of measured and predicted phases of these elements, in the same method. Most of those were relaxed by a learned potential and then loosely by DFT, which in a few left the potential's cell as it was.", "In our tests the cohesive energies of 22 transition metals missed by 0.4 eV per atom on average, and a compound carries its elements' errors in proportion.", "The states at the Fermi level are averaged over about 0.1 eV.", "A label such as Ni1 counts that element's sites, in the structure's order.", "The formation energy is relative to double hcp La, ferromagnetic fcc Ni, fcc Al and diamond Si.", "Our list of phases has no other structure of this formula, so none was compared."], "structure": {"cell": {"a": 4.091, "c": 9.921}, "sites": [["La", "2d", "1/3", "2/3", 0.2513], ["Ni", "2d", "1/3", "2/3", 0.5402], ["Ni", "2d", "1/3", "2/3", 0.9537], ["Al", "1a", 0, 0, 0], ["Si", "1b", 0, 0, 0.5]], "relaxed_in": "r²SCAN", "before_relaxation": {"source": "a calculated one from the Open Quantum Materials Database", "space_group": "P-3m1", "cell": {"a": 4.131, "c": 9.759}, "sites": [["La", "2d", "1/3", "2/3", 0.2515], ["Ni", "2d", "1/3", "2/3", 0.5445], ["Ni", "2d", "1/3", "2/3", 0.9532], ["Al", "1a", 0, 0, 0], ["Si", "1b", 0, 0, 0.5]]}}, "values": {"formation_energy_eV_per_atom": -0.556, "energy_above_hull_meV_per_atom": 25, "cohesive_energy_eV_per_atom": 4.9, "band_gap_eV": 0.0, "states_at_fermi_level_per_eV_per_atom": 0.74, "unenhanced_sommerfeld_coefficient_mJ_per_K2_per_mol_of_atoms": 1.75, "density_g_per_cm3": 6.56, "volume_Å3_per_atom": 17.97, "magnetic_order": "none", "dimensions_of_bonding": 3, "is_polar": false, "nearest_neighbours_Å": {"Ni–Si": 2.4, "Ni–Al": 2.41, "La–Ni": 2.87}, "neighbours": {"La": "8 Ni at 2.87 to 3.14 Å, 3 Si at 3.42 Å and 3 Al at 3.43 Å", "Ni1": "3 Si at 2.40 Å, 3 Ni at 2.49 Å and 4 La (1 at 2.87 and 3 at 3.14 Å)", "Ni2": "3 Al at 2.41 Å, 3 Ni at 2.53 Å and 4 La (1 at 2.95 and 3 at 3.12 Å)", "Al": "6 Ni at 2.41 Å and 6 La at 3.43 Å [icosahedron]", "Si": "6 Ni at 2.40 Å and 6 La at 3.42 Å [icosahedron]"}, "lowest_mixture_of_other_formulas": [{"formula": "LaNi2Al", "space_group": "R-3m", "share_of_atoms": 0.5, "formation_energy_eV_per_atom": -0.5, "structure_is_from": "Alexandria"}, {"formula": "LaNi2Si", "space_group": "R-3m", "share_of_atoms": 0.5, "formation_energy_eV_per_atom": -0.661}], "energy_above_that_mixture_meV_per_atom": 25}, "notes_on_the_results": {"notes": ["No lower state came from starting with parallel or opposed spins."]}, "run_times": {"relaxation_and_ground_state": ["The learned potential PET-OMat, first guess at the structure, which DFT may not use (8 atoms): 14 s on 4 vCPUs (AMD EPYC).", "r²SCAN single point, 8 runs (8 atoms): from 6 s (243 k-points, light settings) to 15 s (243 k-points, spin-polarised, light settings) on 4 vCPUs (AMD EPYC), summing to 79 s.", "r²SCAN single point, 3 runs (16 atoms, 144 k-points, spin-polarised, light settings): 13 to 20 s each on 16 vCPUs (AMD EPYC), summing to 50 s.", "r²SCAN relaxation (8 atoms, 243 k-points, 6 steps): 17 s on 4 vCPUs (AMD EPYC).", "r²SCAN single point with band energies (8 atoms, 400 k-points, bands at 206 k-points): 8 s on 16 vCPUs (AMD EPYC).", "Together these used 23 vCPU-minutes."]}}